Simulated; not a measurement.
{"material": "HfSSe (Se–Hf–S from the bottom) on SnS₂, antiparallel", "series": ["One layer on SnS₂, antiparallel, on a common lattice: the upper layer changes", "HfSSe (Se–Hf–S from the bottom) on one layer, antiparallel, on a common lattice: the lower layer changes"], "method": "Plane-wave PAW DFT in VASP, with static nuclei and a dipole correction, for a free-standing stack. It's relaxed in r²SCAN+rVV10 at 380 eV and 12×12 k-points, and again in each of rev-vdW-DF2, optB86b-vdW and LDA, on that method's own lattice. The layers are strained to one lattice, at which their tensions cancel, so there is no moiré. HSE06-D3(BJ) gives single points on the r²SCAN+rVV10 structures, at 350 eV and 9×9 k-points. Levels are generalised Kohn–Sham ones, on the mesh and the lines of symmetry, or for HSE06 on its mesh and at the main method's edges and valleys. Spin–orbit coupling is left out unless it's named, and starts with spin were tried in r²SCAN+rVV10. Each layer's type of structure is assumed, and it may never have been made in that form. The whole upper layer is shifted along the cell's long diagonal, and at each shift only its mean place in the plane is held. Each stacking keeps its symmetry, which in the hollows is threefold. Barriers and stresses are read from a Fourier series through those energies and slopes. Real bilayers switch by moving their walls, so the barrier gives no coercive field. The FFT grids are set by hand, so that compared runs share them, and VASP warns wherever one is under its accurate size.", "definitions": "In the eclipsed stacking the facing anions lie over each other, and the hollow ones are a third and two thirds of the cell's long diagonal from it. A stacking's letters are its planes' sites from the bottom, with capitals for the anions and a space between layers. Two layers are parallel if the sites run the same way from the first plane of each to its second. The binding energy is against the layers alone on the same lattice, per area of one interface, and a spacing is between the facing planes of atoms. The potential's step is the electrostatic potential in the vacuum above less that below, and so is positive where the dipole points up. An electron's vacuum level is that much higher below than above. The polarisation is the dipole per area, which is ε₀ times the step. The moved electrons are those that cross the middle of a gap as the layers are put together.", "known_errors": ["Against measurements, r²SCAN+rVV10's mean absolute error, as a share of their mean, is 16% for the steps of BN's and four dichalcogenides' parallel stacks of 2 to 6 layers (chiefly Wang et al., arXiv:2108.07659, and Cao et al., arXiv:2407.20303; 14 values, mostly too low; 18% in changes between like cases, with 13 of 16 the right way; mark met); 2.8% for a BN bilayer's steps up to 1.7 GPa (arXiv:2609.30491; 5 values, mostly too high; 13% in changes between like cases, with 10 of 10 the right way; mark met); 6% for the splittings at K between the layers of WSe₂ (2 values; 36% in changes between like cases, with 1 of 1 the right way; mark met); 7% for bilayers' shear modes (10 values, mostly too low; 29% in changes between like cases, with 4 of 4 the right way; mark met); 6% for their breathing modes (7 values, mostly too low; 48% in changes between like cases, with 5 of 5 the right way; mark met); 51% for a shear wall's width in WS₂ (Weston et al., arXiv:1911.12664, who don't define it; 1 value, too high; mark missed); 0.3% for hexagonal layers' lattice constants, against their bulk crystals' (11 values, mostly too high; 2.2% in changes between like cases, with 53 of 53 the right way; mark met); 1.6% for the distances between layers' middles, against their bulk crystals' (13 values, mostly too high; 3.4% in changes between like cases, with 67 of 67 the right way; mark met). The marks are our own, and were set beforehand.", "Barriers and binding energies weren't checked against measurements. In an early sample of these bilayers, the bridge's energy differs from the RPA's by 6% (40 cases, and 30% at worst) in r²SCAN+rVV10, and by 77% (40 cases, mostly above, and 124% at worst) in HSE06-D3(BJ). Neither the RPA nor HSE06-D3(BJ) has its own spacings, on which that energy depends steeply.", "The LDA has no long-range dispersion. Its binding energies in an early sample of bilayers differ from r²SCAN+rVV10's by 34% (144 cases, mostly below, and 50% at worst).", "In an early sample, Quantum ESPRESSO differs from VASP by 7% (47 cases, mostly below, and at worst −9.9 against +1.9 mV) in the step, and 11% (56 cases, mostly below, and 18% at worst) in the bridge's energy. Each such percentage is the sum of the differences' sizes over the sum of the values'. A later case can differ by more than the sample's worst.", "A Janus layer's own step differs between the codes through Quantum ESPRESSO's potentials, which were made for PBE. In one MoSSe layer its step is 11% under VASP's with PseudoDojo's and 5% over with SG15's, while harder potentials move VASP's by under 2%.", "Band edges and gaps weren't checked against measurements. These methods' gaps, HSE06's included, are usually under a free layer's quasiparticle gap."], "layers_from_the_bottom": [{"layer": "SnS₂", "structure": "octahedral (T)", "r²SCAN+rVV10": {"own_lattice_constant_A": 3.655, "strain_percent": 0.43, "size_of_its_own_step_V": 0.0}}, {"layer": "HfSSe (Se–Hf–S from the bottom)", "structure": "octahedral (T)", "r²SCAN+rVV10": {"own_lattice_constant_A": 3.687, "strain_percent": -0.43, "size_of_its_own_step_V": 0.047}}], "symmetry": "The two hollow stackings aren't related by symmetry, so they can differ in energy, and their dipoles needn't be opposite.", "lattice_constant_A": {"r²SCAN+rVV10": 3.671, "rev-vdW-DF2": 3.675, "optB86b-vdW": 3.669, "LDA": 3.619}, "binding_energy_in_the_lower_hollow_meV_per_A2": {"r²SCAN+rVV10": 16.36, "LDA": 11.89}, "stackings": {"first hollow": {"sites": "AbC AcB", "spacing_A": {"r²SCAN+rVV10": 3.166, "rev-vdW-DF2": 3.059, "optB86b-vdW": 3.068, "LDA": 2.931}, "potential's_step_mV": {"r²SCAN+rVV10": 110.7, "rev-vdW-DF2": 141.4, "optB86b-vdW": 124.3, "LDA": 178.9, "HSE06-D3(BJ)": 96.0}, "upward_force_left_on_the_upper_layer_eV_per_A_per_cell": {"HSE06-D3(BJ)": -0.102}, "electrons_moved_up_1e12_per_cm2": {"r²SCAN+rVV10": [-2.35]}, "shear_mode_of_rigid_layers_per_cm": {"r²SCAN+rVV10": 14.0, "rev-vdW-DF2": 14.6, "optB86b-vdW": 14.5, "LDA": 14.8}, "breathing_mode_of_rigid_layers_per_cm": {"r²SCAN+rVV10": 30.0, "rev-vdW-DF2": 31.1, "optB86b-vdW": 31.0, "LDA": 32.4}, "gap_eV": {"r²SCAN+rVV10": 0.92, "rev-vdW-DF2": 0.529, "optB86b-vdW": 0.531, "LDA": 0.388, "HSE06": 1.331}, "valence_and_conduction_edges_against_the_vacuum_above_eV": {"r²SCAN+rVV10": [-6.071, -5.15], "rev-vdW-DF2": [-5.899, -5.37], "optB86b-vdW": [-5.858, -5.327], "LDA": [-5.778, -5.39], "HSE06": [-6.294, -4.963]}, "their_places": {"r²SCAN+rVV10": ["Γ, with 0% and 100% on the layers from the bottom", "M, with 64% and 36% on the layers from the bottom"], "rev-vdW-DF2 with spin–orbit coupling": ["Γ, with 0% and 100% on the layers from the bottom", "M, with 64% and 36% on the layers from the bottom"], "HSE06": ["Γ, with 0% and 100% on the layers from the bottom", "M, with 50% and 50% on the layers from the bottom"]}}, "second hollow": {"sites": "AbC BaC", "energy_over_the_first_hollow_meV_per_cell": {"r²SCAN+rVV10": -7.53, "optB86b-vdW": -7.8, "LDA": -13.64, "HSE06-D3(BJ)": -12.04}, "spacing_A": {"r²SCAN+rVV10": 3.104, "rev-vdW-DF2": 3.006, "optB86b-vdW": 3.014, "LDA": 2.841}, "potential's_step_mV": {"r²SCAN+rVV10": 14.1, "rev-vdW-DF2": 4.3, "optB86b-vdW": -8.7, "LDA": -2.9, "HSE06-D3(BJ)": 17.6}, "upward_force_left_on_the_upper_layer_eV_per_A_per_cell": {"HSE06-D3(BJ)": -0.102}, "electrons_moved_up_1e12_per_cm2": {"r²SCAN+rVV10": [-0.15]}, "shear_mode_of_rigid_layers_per_cm": {"r²SCAN+rVV10": 16.5, "rev-vdW-DF2": 17.0, "optB86b-vdW": 17.0, "LDA": 19.2}, "breathing_mode_of_rigid_layers_per_cm": {"r²SCAN+rVV10": 30.7, "rev-vdW-DF2": 31.5, "optB86b-vdW": 31.3, "LDA": 34.4}, "gap_eV": {"r²SCAN+rVV10": 0.897, "rev-vdW-DF2": 0.458, "optB86b-vdW": 0.468, "LDA": 0.395, "HSE06": 1.347}, "valence_and_conduction_edges_against_the_vacuum_above_eV": {"r²SCAN+rVV10": [-6.095, -5.197], "rev-vdW-DF2": [-5.93, -5.473], "optB86b-vdW": [-5.888, -5.421], "LDA": [-5.827, -5.433], "HSE06": [-6.315, -4.969]}, "their_places": {"r²SCAN+rVV10": ["Γ, with 0% and 100% on the layers from the bottom", "M, with 98% and 2% on the layers from the bottom"], "rev-vdW-DF2 with spin–orbit coupling": ["Γ, with 0% and 100% on the layers from the bottom", "M, with 97% and 3% on the layers from the bottom"], "HSE06": ["Γ, with 0% and 100% on the layers from the bottom", "M, with 95% and 5% on the layers from the bottom"]}}, "bridge": {"sites": "midway between the hollows", "energy_over_the_first_hollow_meV_per_cell": {"r²SCAN+rVV10": 10.36, "LDA": 9.2, "HSE06-D3(BJ)": 16.11}, "spacing_A": {"r²SCAN+rVV10": 3.238, "LDA": 3.0}, "potential's_step_mV": {"r²SCAN+rVV10": 43.3, "LDA": 62.2, "HSE06-D3(BJ)": 38.7}, "upward_force_left_on_the_upper_layer_eV_per_A_per_cell": {"HSE06-D3(BJ)": -0.097}}, "eclipsed": {"sites": "AbC CbA", "energy_over_the_first_hollow_meV_per_cell": {"r²SCAN+rVV10": 65.67, "optB86b-vdW": 68.93, "LDA": 60.99, "HSE06-D3(BJ)": 104.89}, "spacing_A": {"r²SCAN+rVV10": 3.742, "rev-vdW-DF2": 3.646, "optB86b-vdW": 3.645, "LDA": 3.557}, "potential's_step_mV": {"r²SCAN+rVV10": -20.2, "rev-vdW-DF2": -33.8, "optB86b-vdW": -44.2, "LDA": -35.9, "HSE06-D3(BJ)": -18.9}, "upward_force_left_on_the_upper_layer_eV_per_A_per_cell": {"HSE06-D3(BJ)": -0.083}}}, "sliding_between_the_hollows": {"change_in_the_step_from_the_first_to_the_second_mV": {"r²SCAN+rVV10": -96.6, "rev-vdW-DF2": -137.1, "optB86b-vdW": -133.0, "LDA": -181.8, "HSE06-D3(BJ)": -78.4}, "half_the_change_in_polarisation_pC_per_m": {"r²SCAN+rVV10": 0.427, "rev-vdW-DF2": 0.607, "optB86b-vdW": 0.589, "LDA": 0.805, "HSE06-D3(BJ)": 0.347}, "methods_agree_on_that_change's_sign": "yes", "methods_agree_on_the_lower_hollow": "yes", "barrier_from_the_lower_hollow_meV_per_cell": {"r²SCAN+rVV10": 18.05, "LDA": 23.22}, "barrier_from_the_lower_hollow_meV_per_A2": {"r²SCAN+rVV10": 1.546, "LDA": 2.048}, "barrier_from_the_higher_hollow_meV_per_cell": {"r²SCAN+rVV10": 10.51, "LDA": 9.59}, "largest_shear_stress_out_of_the_lower_hollow_MPa": {"r²SCAN+rVV10": 349.0, "optB86b-vdW": 368.0, "LDA": 465.0}}, "r²SCAN+rVV10_along_the_long_diagonal": {"shift_from_the_eclipsed_stacking_A": [0.0, 1.06, 2.119, 2.649, 3.179, 3.709, 4.239, 5.298], "energy_meV_per_cell": [65.67, 39.92, 0.0, 6.51, 10.36, 2.02, -7.53, 39.2], "spacing_A": [3.742, 3.487, 3.166, 3.208, 3.238, 3.176, 3.104, 3.48], "potential's_step_mV": [-20.2, 14.1, 110.7, 85.7, 43.3, 18.1, 14.1, -7.0]}, "r²SCAN+rVV10_structure_in_the_second_hollow": {"cell_A": [[3.1791, -1.8354, 0.0], [3.1791, 1.8354, 0.0], [0.0, 0.0, 24.0]], "fractional_positions": {"S": "0.0000 0.0000 0.3117; 0.6667 0.6667 0.4336; 0.6667 0.6667 0.6883", "Sn": "0.3333 0.3333 0.3726", "Se": "0.3333 0.3333 0.5629", "Hf": "0.0000 0.0000 0.6302"}}, "run_times": ["r²SCAN+rVV10 relaxation in VASP, 15 runs (3 to 6 atoms): 61 to 594 s each on 8 vCPUs (AMD EPYC, Intel Xeon).", "r²SCAN+rVV10 relaxation in VASP, 6 runs (6 atoms): 400 to 1,135 s each on 16 vCPUs (AMD EPYC, Intel Xeon).", "r²SCAN+rVV10 single point and bands in VASP, 2 runs (6 atoms): 234 to 324 s each on 16 vCPUs (AMD EPYC).", "r²SCAN+rVV10 single points in VASP, 2 runs (6 atoms): 473 to 528 s each on 8 vCPUs (AMD EPYC).", "rev-vdW-DF2 relaxation in VASP, 18 runs (3 to 6 atoms): 19 to 603 s each on 8 vCPUs (AMD EPYC, Intel Xeon).", "rev-vdW-DF2 single point and bands in VASP, 2 runs (6 atoms): 117 to 155 s each on 8 vCPUs (AMD EPYC).", "rev-vdW-DF2 single point and bands with spin–orbit coupling in VASP, 2 runs (6 atoms): 352 to 361 s each on 16 vCPUs (AMD EPYC, Intel Xeon).", "rev-vdW-DF2 single points in VASP, 2 runs (6 atoms): 214 to 239 s each on 8 vCPUs (AMD EPYC, Intel Xeon).", "optB86b-vdW relaxation in VASP, 18 runs (3 to 6 atoms): 22 to 623 s each on 8 vCPUs (AMD EPYC, Intel Xeon).", "optB86b-vdW single point and bands in VASP, 2 runs (6 atoms): 115 to 145 s each on 8 vCPUs (AMD EPYC).", "optB86b-vdW single points in VASP, 2 runs (6 atoms): 258 to 272 s each on 8 vCPUs (AMD EPYC, Intel Xeon).", "LDA relaxation in VASP, 18 runs (3 to 6 atoms): 16 to 734 s each on 8 vCPUs (AMD EPYC, Intel Xeon).", "LDA single point and bands in VASP, 2 runs (6 atoms): 65 to 98 s each on 8 vCPUs (AMD EPYC, Intel Xeon).", "LDA single points in VASP, 2 runs (6 atoms): 213 to 264 s each on 8 vCPUs (AMD EPYC).", "HSE06-D3(BJ) single point in VASP, 4 runs (6 atoms): 947 to 2,163 s each on 32 vCPUs (AMD EPYC, Intel Xeon).", "r²SCAN+rVV10 single points with spin in VASP, 2 runs (6 atoms): 303 to 416 s each on 8 vCPUs (AMD EPYC, Intel Xeon).", "r²SCAN+rVV10 single points of the layers, together and alone, in VASP, 2 runs (6 atoms): 186 to 294 s each on 8 vCPUs (AMD EPYC, Intel Xeon)."]}